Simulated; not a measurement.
{"formula": "ScMoFe4", "space_group": "F-43m", "property": "optical response and colour of a metal", "method": {"name": "r²SCAN", "program": "dft", "known_error": "In our tests on 21 metals, its reflectance near 633 nm missed the measured one by 4 percentage points in the median, but by 19 to 28 in copper, TiN and AuAl₂, and in an earlier test by 38 in VN."}, "notes": ["The spectrum is that of independent particles, without local fields or spin–orbit coupling. The free electrons' damping isn't calculated, but taken as 0.1 eV. The transitions between bands are smeared by 0.1 eV, and their lifetimes, which would smooth peaks and dips, are left out.", "A reflectance is a flat surface's at normal incidence, and the colour is that of its mirror reflection in daylight. They and ε are means over polarisations. The film is free-standing and has that mean ε, and the sunlight is AM1.5G. The sphere is far smaller than the wavelength, and a value for a range is a mean over photon energy.", "These are the figures of the magnetic order that is given, and can change much with that order. The plasma energy and colour can be far off if the moments are false.", "The lowest plasmon is taken as the first energy at which ε₁ rises through zero with an ε₂ under 2, or under 5 if that zero is sharp. The strongest peak of energy loss can lie far higher. Over 8 eV ε₁ often grazes zero, so the plasmon can be many eV wide, and another zero could have counted. Its energy hasn't been tested against measurement.", "The remaining notes are on the crystal's structure and ground state.", "r²SCAN puts the magnetic metals Cr, Fe and Co too low in energy beside many of their compounds, so one that has been made can seem unstable, most of all where that element is among its competing phases.", "r²SCAN can give a metal moments that are too large, or that the real one lacks, and can choose the wrong order."], "structure": {"cell": {"a": 6.902}, "sites": [["Sc", "4a", 0, 0, 0], ["Mo", "4c", 0.25, 0.25, 0.25], ["Fe", "16e", 0.6248, 0.6248, 0.6248]], "relaxed_in": "r²SCAN", "starting_structure": "a calculated one from the Alexandria database"}, "values": {"unscreened_plasma_energy_of_free_electrons_eV": 3.1, "lowest_plasmon_eV": 9.69, "interband_onset_eV": null, "reflectance_percent": {"450 nm": 60, "550 nm": 59, "633 nm": 66, "650 nm": 65}, "permittivity_at_633_nm": {"ε1": -6.5, "ε2": 36}, "interband_ε2": {"0.5 eV": 36, "0.75 eV": 25, "1 eV": 37, "1.25 eV": 45, "1.5 eV": 42, "2 eV": 33, "3 eV": 15, "5 eV": 9.2}, "plasmonic_quality_−ε1/ε2_at_633_nm": 0.18, "colour_CIELAB": {"L*": 82, "a*": 4, "b*": 1, "C*": 4}, "sunlight_absorbed_by_an_opaque_piece_percent": 39, "daylight_through_a_10_nm_film_percent": 16, "absorption_of_a_small_sphere_in_water_um2_per_um3": {"400 to 700 nm": 12, "700 to 1350 nm": 2.9}, "mean_interband_ε2_from_800_to_2500_nm": 36}, "ground_state": {"method": "r²SCAN", "program": "dft", "energy_above_hull_meV_per_atom": 149, "magnetic_order": "ferrimagnetic"}, "notes_on_the_results": {"notes": ["The mean ε₁ first rises through zero at 0.65 eV, but with an ε₂ of 26 that is too damped to count as a plasmon. The lowest zero that is sharp, or has little loss, is the plasmon at 9.69 eV.", "Up to 8 eV, the mean ε₂ of the transitions between bands has a local peak of 46 at 1.3 eV. It is already over 1 at 0.3 eV, the lowest energy that is looked at, so no onset is given. A clear window, in which it stays under 1 just above the plasmon, is looked for only where the plasmon lies under 5 eV.", "The absorption of a small sphere of it in water has no strong, clear peak between 0.5 and 5 eV, but rises to 56 μm² per μm³ by 5 eV. The sphere's plasmon needs ε₁ near −3.5 and a small ε₂."]}, "run_times": {"this_property": ["r²SCAN single point with independent-particle optics (6 atoms, 10×10×10 k-mesh, 108 bands, k·p interpolation between the k-points, spin-polarised): 57 s on 4 vCPUs (AMD EPYC)."]}}